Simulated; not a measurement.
{"formula": "C16H20S2Si2", "space_group": "P2_1/c", "property": "effective masses", "method": {"name": "r²SCAN+rVV10 without spin–orbit coupling or phonons, as the bare bands' conductivity masses, averaged over each edge's carriers at 300 K", "program": "The DFT code and BoltzTraP2 26.3.1"}, "notes": ["A carrier's mass is the harmonic mean over directions.", "The distance to the next band is the least at one k-point, among the states within 0.1 eV of the edge.", "A density-of-states mass gives the effective density of states at 300 K, and can lie under the conductivity mass where a band isn't parabolic.", "Values are capped at 50 mₑ. A heavier mass is only rough, and the interpolation's noise can make it far too light.", "Coordinates of k are in the reciprocal axes of the conventional cell.", "The remaining notes are on the crystal's structure and ground state.", "In a crystal of molecules, the gap in r²SCAN+rVV10 was typically 35 to 45% narrower than by G₀W₀ in our tests."], "values": {"electron_mass_mₑ": 3.5, "electron_masses_by_direction_mₑ": {"along c": 2.0, "along b": 2.7, "normal to the bc plane": "over 50"}, "electron_density_of_states_mass_mₑ": 3.3, "effective_density_of_conduction_states_at_300_K_per_cm3": 1.5e+20, "conduction_bottom_at": "Γ", "distance_to_the_next_conduction_band_eV": 0.08, "hole_mass_mₑ": 16, "hole_masses_by_direction_mₑ": {"along c": 8.5, "along b": 15, "normal to the bc plane": "over 50"}, "hole_density_of_states_mass_mₑ": 13, "effective_density_of_valence_states_at_300_K_per_cm3": 1.2e+21, "valence_top_at": "near k = (0.5, 0.25, 0)", "distance_to_the_next_valence_band_eV": 0.0}, "structure": {"cell": {"a": 15.311, "b": 5.495, "c": 10.601, "beta": 108.67}, "sites": [["Si", "4e", 0.1726, 0.0587, 0.1925], ["C", "4e", 0.093, 0.2213, 0.0454], ["C", "4e", 0.1079, 0.6555, 0.767], ["C", "4e", 0.2401, 0.2164, 0.8173], ["C", "4e", 0.2555, 0.6144, 0.6359], ["C", "4e", 0.316, 0.711, 0.6017], ["C", "4e", 0.3857, 0.6791, 0.0632], ["C", "4e", 0.4219, 0.7435, 0.4662], ["C", "4e", 0.4913, 0.5985, 0.9556], ["H", "4e", 0.0348, 0.2007, 0.57], ["H", "4e", 0.0498, 0.56, 0.7833], ["H", "4e", 0.0652, 0.1001, 0.9604], ["H", "4e", 0.081, 0.6899, 0.2014], ["H", "4e", 0.1294, 0.13, 0.5151], ["H", "4e", 0.1521, 0.7246, 0.8629], ["H", "4e", 0.1978, 0.1282, 0.8696], ["H", "4e", 0.2664, 0.0742, 0.767], ["H", "4e", 0.2981, 0.1966, 0.3918], ["H", "4e", 0.3983, 0.581, 0.4081], ["S", "4e", 0.438, 0.0891, 0.642]], "relaxed_in": "r²SCAN+rVV10", "starting_structure": "a measured one from the Crystallography Open Database"}, "ground_state": {"method": "r²SCAN+rVV10", "program": "dft", "energy_above_hull_meV_per_atom": 228, "magnetic_order": "none"}, "notes_on_the_results": {"notes": ["Electrons, whose edge lies at Γ: 2.05 mₑ along c, 2.66 along b and 350 normal to the bc plane, with a harmonic mean of 3.46. Their density-of-states mass, with all bands and valleys, is 3.27 mₑ. At the edge's own wavevector, the next band lies 0.25 eV higher. Among the states within 0.1 eV of the edge, that vertical distance falls to about 0.08 eV.", "Holes, whose edge lies at a point near k = (0.5, 0.25, 0): 8.53 mₑ along c, 15.2 along b and 380 normal to the bc plane, with a harmonic mean of 16.1. Their density-of-states mass, with all bands and valleys, is 13.3 mₑ. At the edge's own wavevector, the next band lies 0.10 eV lower. Among the states within 0.1 eV of the edge, that vertical distance falls to zero.", "The remaining notes are on the crystal's structure and ground state.", "Its volume ends 7% smaller than in the measured structure from which it began. The calculation leaves out thermal and zero-point expansion."], "on_the_method": {"known_error": "We have no test on crystals of molecules or on bands as narrow as its electrons' and holes', whose masses depend strongly on the functional, and whose real carriers often hop as small polarons."}}, "run_times": {"this_property": ["r²SCAN+rVV10 single point with band energies, 6 runs (80 atoms, 18 k-points): from 5 s (bands at 1 k-point) to 2.0 min (bands at 320 k-points) on 16 vCPUs, summing to 5.2 min.", "BoltzTraP2, band interpolation and Boltzmann transport (80 atoms, 4 bands, 185 irreducible k-points): 3 s on 4 vCPUs (AMD EPYC).", "Together these used 84 vCPU-minutes."]}}